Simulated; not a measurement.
{"material": "amorphous Ga₆Se₉₄", "family": "selector and phase-change alloys", "design": {"base": "Se", "second": "Ga", "second_percent": 6, "third": null, "third_percent": 0, "fourth": null, "fourth_percent": 0}, "nominal_atomic_percent": {"Ga": 6.0, "Se": 94.0}, "method": "One cell of this glass, which learned potentials quenched from the melt and DFT then relaxed. One cell's values scatter about the glass's. The melts were cooled under a load, which was chosen to bring six trial glasses near their measured densities. So fast a quench leaves more disorder than a real glass has, and the composition may really crystallise or unmix. VASP then calculated the cells in r²SCAN+rVV10 at one k-point, without spin. A cell counts as relaxed if no force is over 0.15 eV/Å. A learned potential proposes how the ions follow a strain or a field, and directions in which it slides are pinned. That can leave one cell's modulus a fifth too high. The moduli are Voigt's averages, an upper bound. Neighbours are counted within 0.4 Å of the sum of their covalent radii but not across four-membered rings, and their means are over the atoms. The mean bond length averages each kind of bond's median. The formation energy is from the elements' crystals and molecules, whose runs had their own cutoff and k-meshes, with no correction. The electrons' responses are plain r²SCAN's. The spectrum is of independent electrons on a finer mesh, with the empty bands raised by HSE06's shift. Tauc's line is fitted where α is 100,000 to 400,000 per cm. The index is at 1550 nm, from that spectrum alone. The index leaves out the defects' absorption, below the Tauc gap or under 0.25 eV in r²SCAN. A nearly gapless cell's index can be a fifth from the others'.", "check_against_measurements": {"summary": "Against measurements on chalcogenide films and glasses, this method's mean error, and its root-mean-square error in a change, were: density 3% low and 4% (32 cases, and 1 with no value); Young's modulus 14% low and 20% (32 cases); index 7% high and 11% (18 cases); dielectric constant κ 4% high and 24% (8 cases, and 2 with no value); Tauc gap 22% low and 29% (27 cases). Over amorphous materials of all sorts, they were 1% high and 2% for 50 bond lengths, and 1% high and 13% for 53 coordination numbers. Between like materials the Tauc gap did no better than predicting no change. There were too few cases to judge dielectric constant κ. No formation energy or thermal conductivity was compared.", "properties": {"density": {"bar": "met", "least_change_taken_as_resolved": "10%"}, "Young's modulus": {"bar": "missed, with an error in a change of 20%, against a bar of 13% and 44% for predicting no change", "least_change_taken_as_resolved": "22%"}, "refractive index": {"bar": "missed, with an error in a change of 11%, against a bar of 3.5% and 22% for predicting no change", "least_change_taken_as_resolved": "13%"}, "mean bond length": {"bar": "missed, with an error in a change of 2.7% among films, against a bar of 2% and 22% for predicting no change", "least_change_taken_as_resolved": "4%"}, "mean coordination number": {"bar": "missed, with an error in a change of 13% (15% among films), against a bar of 10% and 69% for predicting no change", "least_change_taken_as_resolved": "17%"}}, "failed": {"Tauc gap, between like materials": "an error in a change of 29%, against a bar of 9% and 24% for predicting no change"}}, "atoms_in_the_cell": {"Ga": 6, "Se": 94}, "density_g_per_cm3": 4.308, "youngs_modulus_gpa": 13.276, "mean_coordination": 2.2, "mean_bond_length_angstrom": 2.374, "formation_energy_ev_per_atom": -0.016, "bulk_modulus_gpa": 11.085, "shear_modulus_gpa": 5.104, "failures": [], "structure_from_the_learned_potential": {"cubic_cell_side_angstrom": 14.494, "positions_angstrom": {"Ga": [[9.861, 10.161, 10.78], [11.675, 8.533, 13.507], [7.961, 7.324, 11.847], [7.538, 3.996, 13.547], [8.483, 10.584, 13.688], [8.471, 7.2, 0.501]], "Se": [[4.267, 13.611, 0.867], [12.641, 12.152, 1.503], [6.603, 6.333, 13.608], [7.006, 13.504, 10.13], [8.056, 5.565, 5.805], [4.805, 7.593, 1.821], [9.283, 1.076, 4.054], [11.66, 10.977, 7.882], [11.241, 5.59, 7.662], [8.245, 9.784, 6.677], [9.468, 1.281, 0.574], [8.484, 3.705, 11.369], [3.733, 9.986, 12.411], [0.183, 7.609, 4.393], [2.876, 2.553, 12.238], [5.779, 13.375, 4.546], [2.536, 9.677, 7.674], [9.726, 3.587, 0.071], [2.384, 5.971, 13.874], [3.227, 5.797, 1.532], [11.889, 5.088, 2.945], [12.943, 6.215, 11.019], [13.131, 1.299, 10.858], [13.072, 14.216, 0.377], [10.799, 1.224, 10.725], [6.665, 1.777, 1.837], [13.718, 8.026, 12.355], [10.115, 12.031, 9.332], [1.247, 10.955, 4.421], [12.812, 6.132, 1.06], [1.763, 2.478, 10.143], [5.502, 11.615, 1.281], [2.227, 0.047, 3.422], [6.89, 3.324, 3.612], [11.089, 0.146, 13.724], [6.864, 4.53, 9.911], [14.427, 9.538, 3.072], [8.118, 9.422, 1.21], [5.656, 2.862, 0.036], [0.934, 2.443, 0.978], [10.833, 9.947, 4.206], [0.028, 4.609, 11.711], [2.449, 12.02, 7.814], [8.462, 0.359, 6.194], [10.525, 12.597, 2.319], [7.073, 12.482, 2.846], [3.455, 7.997, 11.012], [12.792, 9.654, 9.476], [4.298, 9.047, 9.127], [7.647, 6.73, 9.576], [10.009, 6.794, 13.128], [0.36, 10.573, 14.057], [11.319, 8.101, 5.585], [3.784, 4.704, 12.394], [2.802, 0.617, 9.156], [11.176, 14.221, 3.952], [3.96, 13.604, 13.04], [3.243, 10.843, 3.221], [13.323, 2.844, 12.642], [7.569, 9.706, 11.573], [13.601, 13.334, 6.988], [13.557, 8.397, 6.285], [8.909, 5.687, 2.313], [10.912, 8.25, 9.801], [3.535, 5.21, 8.539], [5.109, 11.548, 5.876], [10.852, 10.749, 12.966], [2.856, 2.013, 2.322], [13.832, 4.075, 3.811], [2.122, 0.637, 5.694], [8.617, 13.525, 11.796], [3.722, 4.614, 4.959], [13.742, 2.101, 2.526], [0.338, 4.801, 6.944], [0.637, 11.876, 12.169], [9.601, 11.41, 5.577], [6.131, 1.217, 10.452], [4.931, 1.408, 8.511], [4.491, 6.107, 6.594], [4.316, 8.755, 3.766], [10.489, 0.516, 7.303], [0.42, 12.652, 8.837], [8.388, 7.176, 4.136], [2.664, 9.675, 14.361], [12.086, 8.349, 1.384], [5.176, 2.785, 5.139], [1.426, 6.186, 8.542], [14.415, 0.986, 6.405], [6.752, 11.325, 7.552], [10.056, 4.391, 5.939], [10.222, 2.348, 8.765], [1.61, 13.861, 12.943], [12.914, 3.987, 8.003], [7.505, 12.769, 13.748]]}}, "structure_relaxed_by_dft": {"cubic_cell_side_angstrom": 14.458, "positions_angstrom": {"Ga": [[9.434, 10.114, 10.73], [11.545, 8.659, 13.229], [7.842, 7.325, 11.958], [7.51, 3.993, 13.545], [8.348, 10.657, 13.757], [8.504, 7.238, 0.622]], "Se": [[4.079, 13.391, 1.046], [12.612, 11.98, 1.342], [6.58, 6.324, 13.757], [6.616, 13.648, 10.274], [8.186, 5.464, 5.889], [4.774, 7.541, 1.947], [9.281, 0.982, 3.958], [11.424, 11.447, 8.1], [11.308, 5.233, 7.708], [8.354, 9.814, 6.484], [9.429, 1.312, 0.66], [8.645, 3.74, 11.419], [3.567, 9.968, 12.669], [0.688, 7.026, 5.293], [2.728, 2.677, 12.376], [5.782, 13.538, 4.519], [2.77, 9.691, 7.514], [9.663, 3.632, 0.204], [2.541, 6.205, 13.669], [3.094, 5.892, 1.444], [12.166, 5.489, 2.763], [12.604, 6.077, 10.682], [13.224, 1.282, 10.9], [13.024, 14.181, 0.551], [10.993, 0.654, 10.638], [6.577, 1.751, 1.858], [13.348, 8.132, 11.618], [9.561, 12.074, 9.294], [0.847, 10.422, 4.177], [13.076, 6.34, 0.761], [1.71, 2.571, 10.232], [5.422, 11.489, 1.528], [2.31, 0.297, 3.435], [6.871, 3.351, 3.586], [11.145, 0.323, 13.78], [7.33, 4.455, 9.611], [0.137, 8.336, 3.425], [8.247, 9.476, 1.346], [5.623, 2.805, 0.002], [0.893, 2.558, 0.839], [11.521, 9.621, 4.478], [14.246, 4.734, 11.768], [2.424, 12.029, 7.554], [8.621, 0.129, 6.094], [10.593, 12.314, 2.499], [7.073, 12.642, 2.785], [3.546, 8.181, 11.019], [12.351, 9.581, 9.501], [4.408, 9.31, 9.167], [7.59, 6.833, 9.646], [9.969, 6.838, 13.128], [14.386, 10.755, 13.22], [11.694, 7.779, 5.955], [3.865, 4.73, 12.338], [2.617, 0.603, 9.364], [11.263, 14.236, 3.75], [3.994, 13.734, 13.174], [3.012, 10.623, 3.219], [13.031, 2.954, 12.617], [7.252, 9.696, 11.742], [13.799, 13.004, 5.994], [13.796, 8.127, 6.907], [9.013, 5.735, 2.413], [10.315, 8.256, 9.528], [3.677, 5.321, 8.804], [5.209, 11.664, 5.826], [10.635, 10.853, 12.74], [2.855, 2.175, 2.175], [13.974, 4.327, 3.734], [1.928, 1.098, 5.607], [8.33, 13.642, 11.844], [3.75, 4.667, 5.174], [13.721, 2.322, 2.491], [0.513, 4.296, 7.36], [0.904, 12.134, 11.649], [10.128, 11.149, 5.652], [6.073, 1.55, 10.084], [4.629, 1.257, 8.309], [4.559, 6.175, 6.78], [4.117, 8.624, 3.885], [10.699, 0.502, 7.128], [0.147, 12.348, 8.105], [8.554, 7.173, 4.316], [1.898, 9.569, 14.14], [12.645, 8.692, 0.889], [5.25, 2.861, 5.238], [1.467, 6.037, 8.74], [14.081, 0.872, 5.999], [6.952, 11.458, 7.391], [10.113, 4.162, 5.897], [10.093, 1.932, 8.908], [1.68, 13.958, 12.935], [12.926, 3.636, 8.311], [7.399, 12.868, 13.87]]}}, "run_times": ["melt and quench on a learned NEP in LAMMPS, and an anneal on PET-MAD-S 1.6, 6 runs (100 atoms): 1,011 to 1,197 s each on 4 vCPUs (AMD EPYC).", "r²SCAN+rVV10 relaxation in VASP, 6 runs (100 atoms): 863 to 2,069 s each on 16 vCPUs (AMD EPYC, Intel Xeon).", "r²SCAN response to a field in VASP (100 atoms): 3,901 s on 16 vCPUs (AMD EPYC).", "r²SCAN+rVV10 force constants in VASP (100 atoms): 743 s on 16 vCPUs (AMD EPYC).", "r²SCAN+rVV10 elastic constants in VASP, 6 runs (100 atoms): 578 to 1,850 s each on 16 vCPUs (AMD EPYC).", "HSE06 levels in VASP, 4 runs (100 atoms): 226 to 274 s each on 16 vCPUs (AMD EPYC).", "r²SCAN optical spectrum in VASP, 4 runs (100 atoms): 288 to 1,794 s each on 16 vCPUs (AMD EPYC).", "r²SCAN response to a field in VASP, with no result, 3 runs: 53 to 182 s each on 16 vCPUs (AMD EPYC)."]}